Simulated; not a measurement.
{"formula": "BaPdAg2In4", "space_group": "R-3m", "property": "Bader charges", "method": {"name": "r²SCAN, with Bader's analysis of the density", "program": "our DFT code", "known_error": "In our tests on over 100 crystals, our DFT code's and VASP's mean charges of an element differed by 0.01 e in the median, and by about 0.3 e at most, in perchlorates, where our DFT code's match a calculation with all the electrons."}, "notes": ["Sites are numbered by element in the order of the structure's list, and are given only where an element's atoms differ by 0.05 e or more.", "A Bader charge is not an oxidation state: in a salt it's usually smaller, and in an alloy it also counts how the atoms share the space.", "Our own script averages the atoms' charges, and gives any maximum of the density on a bond between two like atoms of a non-metal or metalloid to those atoms.", "Electrons between the atoms, as in an electride, count as an atom's unless the density has a maximum there."], "values": {"mean_charges_e": {"Ba": 1.25, "Pd": -0.68, "Ag": -0.48, "In": 0.1}, "charges_of_unlike_sites_e": {"In1": 0.37, "In2": -0.18}, "mean_basin_volumes_Å3": {"Ba": 31.1, "Pd": 20.1, "Ag": 23.4, "In": 24.8}}, "structure": {"cell": {"a": 4.68, "c": 31.211}, "sites": [["Ba", "3a", 0, 0, 0], ["Pd", "3b", 0, 0, 0.5], ["Ag", "6c", 0, 0, 0.2326], ["In", "6c", 0, 0, 0.1348], ["In", "6c", 0, 0, 0.4078]], "relaxed_in": "r²SCAN", "starting_structure": "a calculated one from the Alexandria database"}, "ground_state": {"method": "r²SCAN", "program": "our DFT code", "energy_above_hull_meV_per_atom": 86, "magnetic_order": "none"}, "run_times": {"this_property": ["Our DFT code, r²SCAN single point with Bader charges (8 atoms, 578 k-points): 30 s on 4 vCPUs (AMD EPYC)."]}}